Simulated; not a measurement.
{"subject": "Si with O on 3.12% of the Si sites (1.5×10²¹ cm⁻³)", "series": ["Dopants on 3.12% of the Si sites of Si (1.5×10²¹ cm⁻³)", "O in Si"], "host": {"name": "Si", "space_group": "Fd-3m", "conventional_vectors_ang": {"a": [5.444, 0.0, 0.0], "b": [0.0, 5.444, 0.0], "c": [0.0, 0.0, 5.444]}, "about": "Its lattice was relaxed beforehand in our DFT code, with r²SCAN.", "conduction_edge_at": "0.83 of the way from Γ to X", "valence_edge_at": "Γ"}, "cell": {"about": "One neutral dopant in a periodic cell with the undoped lattice, so the dopants form an ordered array, all of them substitutional, with no pairs, clusters or compensating defects. It doesn't show whether so much can be dissolved, or how much of it would be active in a real sample. In particular, one neutral dopant can't form a negative DX centre by taking another's electron.", "formula": "Si31O", "nearest_dopants_apart_ang": 9.4, "vectors_ang": [[-5.444, 5.444, 5.444], [5.444, -5.444, 5.444], [5.444, 5.444, -5.444]]}, "structure": {"method": "r²SCAN in VASP 6.6.1 (our patched build), on a k-mesh of 3×3×3, through Γ, with our own optimiser. PBEsol first relaxed 6 starts with no symmetry in a cell of 64 atoms: the dopant on its site, with its neighbours moved out or in, with a bond broken in either of two ways, and shaken. r²SCAN then relaxed the lowest few there, each with the symmetry that it nearly had, and the best once more with no symmetry and a bond stretched. The lowest, and up to three others that might be lower at this concentration, were then relaxed in this cell. A form with less symmetry is taken only if it's lower by about 0.03 eV. In r²SCAN, a dopant whose valence differs from the replaced atom's began with a moment, and unless one is given lost it, or was lower without it. A hybrid's own relaxation, which wasn't run, might trap a carrier that this leaves free.", "known_error": "The search can miss a lower form for a dopant with two or more spare electrons. ", "site": "Si site, beside 4 Si", "point_group": "mm2", "keeps_the_site's_symmetry": false, "dopant's_move_ang": 1.09, "bonds_ang": ["Si 1.689", "Si 1.689", "Si 3.052", "Si 3.052"], "the_replaced_atom's_bonds_ang": ["Si 2.357", "Si 2.357", "Si 2.357", "Si 2.357"], "atoms_near_the_dopant_ang": ["O 0.000 0.000 0.000", "Si -0.441 1.153 1.153", "Si -0.441 -1.153 -1.153", "Si 2.583 -1.150 1.150", "Si 2.583 1.150 -1.150", "Si -1.715 -0.014 2.743", "Si -1.715 2.743 -0.014", "Si -1.715 0.014 -2.743", "Si -1.715 -2.743 0.014", "Si -3.062 1.444 -1.444", "Si -3.062 -1.444 1.444", "Si 1.086 2.536 2.535", "Si 1.086 -2.535 -2.536", "Si 1.115 -2.551 2.551", "Si 1.115 2.551 -2.551"], "other_forms": [{"energy_over_it_eV": 0.57, "site": "Si site, beside 4 Si", "point_group": "3m", "keeps_the_site's_symmetry": false, "dopant's_move_ang": 0.71, "bonds_ang": ["Si 1.931", "Si 1.931", "Si 1.931", "Si 3.053"]}], "notes": ["Here the host is distorted throughout the cell, which changes its bands too."]}, "lattice_strain": {"method": "r²SCAN in VASP 6.6.1 (our patched build): the doped cell's stress, less the undoped cell's and corrected for the plane waves' cutoff and the forces left on its atoms, over the host's stiffness. This is the strain that would free the cell, to first order, averaged over the dopant's orientations. It includes the free carriers' own effect. The bands below are at the undoped lattice, and the gap's further change is the undoped host's under this strain, in r²SCAN.", "known_error": "Against measured lattices, for 17 dopants in Si, Ge, diamond, GaAs, GaSb and two oxides, the median error in the strain over the dopants' density was 0.25 Å³, or 9%, with every sign right, which passed our check. In those oxides, Nb's in SrTiO₃ was 1% too large, and Sn's in In₂O₃ 37% too small. It has no layered host.", "mean_linear_strain_percent": -0.68, "linear_strain_over_the_dopants'_density_ang3": -4.39, "gap's_further_change_eV": -0.035}, "bands": {"method": "Each method is a self-consistent run in VASP 6.6.1 (our patched build) on the structure above, with a Gaussian smearing of 0.08 eV and no spin–orbit coupling. Our own script unfolds its orbitals by projecting them on the host's Bloch states. A doped cell's band edge is where most of the weight of the host's edge state has gone, so the dopant's own states may lie in the gap beyond it. Where the dopant splits degenerate states, an edge or valley is the mean of those that fold onto one k-point of the cell. Changes are from the same cell with no dopant, and an edge's own shift is against the mean potential at the cores of the host's atoms beyond the dopant's neighbours. A share on an atom is that of the weight within all the atoms' spheres. Carriers count as free where over half of their orbital (or 35%, if that gives a whole number of them) lies on the host's few states nearest the edge, or nearly all on its nearest dozen, and the edge itself holds some. Two filled orbitals that share one such state evenly count as one. The plane waves reach 430 eV, with the PAW files O_GW and Si_GW. Levels are from the doped cell's valence edge, and their ranges are over the k-points that were run. The dopant's own are the states with over a quarter of their weight on it, within the energies that were looked at. For these levels, an edge that isn't well defined is taken as the undoped cell's, aligned by the potential at the cores, or, in a cell with no free carriers or partly filled band, as its lowest empty level, if that is higher.", "known_error": "Which of a dopant's carriers are bound, and its own levels, weren't checked against measurements, and one dopant in a cell can't be a mixture of charge states. Mo on 6.25% of In₂O₃'s In sites has no free electrons here in HSE06, though measured Mo-doped films have 2 to 5×10²⁰ cm⁻³. In our tests on F in ZnO and Al in Si, a cutoff of 620 eV with finer grids moved the meta-GGAs' change of gap, Fermi level and mass by at most 1%. For Al in 54 atoms of Si, a finer k-mesh moved HSE06's by 3%, 1% and under 1%. The array's shape matters. For 147 dopants in two shapes of cell, scaled to one concentration, r²SCAN's change of gap differed by a median of 0.012 eV (28% of it), and for one in ten by over 0.04 eV, or more than its own size. ", "HSE06, a screened hybrid": {"k_mesh": "2×2×2, shifted off Γ", "spin": "It was run without spin.", "outcome": "It gives no free carriers.", "undoped_gap_eV": 1.142, "gap_change_eV": 0.173, "conduction_edge": {"shift_eV": 0.042, "weight_kept_percent": 90, "on_the_dopant_percent": 1.6}, "valence_edge": {"shift_eV": -0.131, "weight_kept_percent": 72, "on_the_dopant_percent": 1.8, "split_between": [{"shift_eV": -0.313, "weight_percent": 43}, {"shift_eV": 0.147, "weight_percent": 28}, {"shift_eV": 1.304, "weight_percent": 12}]}, "gap_between_the_cell's_filled_and_empty_bands_at_the_k_points_run_eV": 0.705, "conduction_band_at_the_level_that_one_electron_for_each_dopant_would_reach": {"slope_over_the_undoped_band's": 0.89, "at_each_pair_of_k_points": [1.06, 0.79, 0.88], "with_only_the_seven_nearest_put_down_to_the_array": 0.8, "with_the_array's_own_slowing": 0.7, "weight_kept_percent": 66, "on_the_dopant_percent": 2.7, "mostly_in_its_shell": "p", "on_the_replaced_atom_when_undoped_percent": 3.1}, "impurity_bands_in_the_gap": [{"range_at_its_few_k_points_eV": [0.98, 1.43], "on_the_dopant_percent": 1, "on_its_neighbours_percent": 40, "can_hold_electrons": 2}], "energies_looked_at_eV": [-1.1, 3.5], "notes": ["The cell's own gap is narrower than that between these edges, since other states lie between them.", "Its k-mesh is too coarse to give a wide band's mean level or filling, and may part one such band into several entries."]}, "r²SCAN, a meta-GGA": {"k_mesh": "6×6×6, shifted off Γ", "spin": "It was run without spin.", "outcome": "It gives no free carriers.", "undoped_gap_eV": 0.779, "conduction_edge": {"shift_eV": 0.04, "weight_kept_percent": 89, "on_the_dopant_percent": 1.7}, "valence_edge": {"note": "It isn't well defined, since the dopant spreads its weight over levels that lie well apart.", "split_between": [{"shift_eV": -0.32, "weight_percent": 41}, {"shift_eV": 0.123, "weight_percent": 28}, {"shift_eV": 0.964, "weight_percent": 14}]}, "gap_between_the_cell's_filled_and_empty_bands_at_the_k_points_run_eV": 0.309, "impurity_bands_in_the_gap": [{"mean_eV": 0.65, "range_eV": [0.43, 1.03], "filled_percent": 0, "on_the_dopant_percent": 2, "on_its_neighbours_percent": 46, "can_hold_electrons": 2}], "energies_looked_at_eV": [-0.8, 2.9]}, "TASK, a meta-GGA made for band gaps": {"k_mesh": "6×6×6, shifted off Γ", "spin": "It was run without spin.", "outcome": "It gives no free carriers.", "undoped_gap_eV": 1.024, "conduction_edge": {"shift_eV": 0.03, "weight_kept_percent": 89, "on_the_dopant_percent": 1.5}, "valence_edge": {"note": "It isn't well defined, since the dopant spreads its weight over levels that lie well apart.", "split_between": [{"shift_eV": -0.356, "weight_percent": 42}, {"shift_eV": 0.136, "weight_percent": 28}, {"shift_eV": 1.132, "weight_percent": 13}]}, "gap_between_the_cell's_filled_and_empty_bands_at_the_k_points_run_eV": 0.409, "impurity_bands_in_the_gap": [{"mean_eV": 0.77, "range_eV": [0.54, 1.17], "filled_percent": 0, "on_the_dopant_percent": 2, "on_its_neighbours_percent": 49, "can_hold_electrons": 2}], "energies_looked_at_eV": [-0.9, 3.2]}, "LAK, a meta-GGA made for gaps and bonding": {"k_mesh": "6×6×6, shifted off Γ", "spin": "It was run without spin.", "outcome": "It gives no free carriers.", "undoped_gap_eV": 1.137, "gap_change_eV": 0.141, "conduction_edge": {"shift_eV": 0.019, "weight_kept_percent": 88, "on_the_dopant_percent": 1.7}, "valence_edge": {"shift_eV": -0.122, "weight_kept_percent": 72, "on_the_dopant_percent": 2.0, "split_between": [{"shift_eV": -0.299, "weight_percent": 43}, {"shift_eV": 0.144, "weight_percent": 29}, {"shift_eV": 1.171, "weight_percent": 12}]}, "gap_between_the_cell's_filled_and_empty_bands_at_the_k_points_run_eV": 0.515, "impurity_bands_in_the_gap": [{"mean_eV": 0.98, "range_eV": [0.78, 1.32], "filled_percent": 0, "on_the_dopant_percent": 2, "on_its_neighbours_percent": 50, "can_hold_electrons": 2}], "energies_looked_at_eV": [-0.7, 3.3], "notes": ["The cell's own gap is narrower than that between these edges, since other states lie between them."]}, "agreement": "The methods agree on the number of free carriers. At the undoped lattice the gap widens in HSE06 and LAK."}, "repeat_in_a_second_code": {"method": "This case was drawn to be run in PBEsol in both VASP and Quantum ESPRESSO 7.5 (PseudoDojo's norm-conserving potentials, at 90 Ry), on the same structure and k-points. That tests the programs and potentials, and not the functional or our unfolding, since both take VASP's weights. Nor are these strains predictions, as the atoms aren't at rest in PBEsol.", "valence_band's_slope_over_the_undoped_one's": {"VASP": 0.773, "Quantum ESPRESSO": 0.771, "difference_percent": 0}, "linear_strain_over_the_dopants'_density_ang3": {"VASP": -4.21, "Quantum ESPRESSO": -4.14, "difference_percent": 2}}, "run_times": ["PBEsol bands of the doped cell in Quantum ESPRESSO (32 atoms): 254 s on 32 vCPUs (AMD EPYC).", "PBEsol bands of the undoped cell in Quantum ESPRESSO (32 atoms): 170 s on 32 vCPUs (AMD EPYC)."]}